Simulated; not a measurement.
{"series": "Films of LuPd (space group Pm-3m) with diffuse faces", "what_changes": "the face and the current's direction", "about": "These values are gathered from the members' own records, and the series may have further members that aren't given here. A pair of members is compared in the methods that have both. The methods disagree on it if two put it in opposite orders, each by more than any stated margin, and it's otherwise too close to tell if one is within that margin. Signs are counted likewise. A percentage is null where the mean size is within the margin. Agreement between methods doesn't show that they're right.", "quantities": [{"quantity": "the resistivity at 10 nm and 295 K, in µΩ cm", "methods_and_checks": ["Plane-wave PAW DFT, on perfect crystals, each at its functional's own 0 K lattice. Each film or square line is a flawless single crystal at 295 K, with the bulk's bands, and with walls that are assumed to scatter every electron diffusely. Grain boundaries, liners, surface states and confinement are left out, so the narrowest widths only show that model's limit. It's solved in the relaxation-time approximation, in which each state takes the transport time of the nearest patch of the Fermi surface in the bulk's full Boltzmann solution for scattering by phonons. A mean is over 192 evenly spread orientations, as for long grains in series. This model passed its lab check on elemental metals' films. With diffuse faces the main method differed from 16 measured rises in resistivity of thin single-crystal films, of 6 elemental metals and nearly all from one laboratory, by 39% on average (12 too low), where our limit for passing is 50%, and gave about half of the one magnet's. It differed from 12 less certain values by a factor of 1.5 on average. An earlier study of this model missed a stricter limit on more films. Lines are unchecked. No compound has a firm check. The indices count a conventional cell whose a, b and c are 3.42, 3.42 and 3.42 Å. In PBEsol the program warned that its phonons hadn't converged with their meshes."], "members": [{"member": "(001), with the current along [100]", "r²SCAN": 10.1, "PBEsol": 10.3, "RPBE": 10.2, "r²SCAN with spin–orbit coupling": 10.5}, {"member": "(001), with the current at right angles to [100]", "r²SCAN": 10.1, "PBEsol": 10.3, "RPBE": 10.2, "r²SCAN with spin–orbit coupling": 10.5}, {"member": "(110), with the current along [001]", "r²SCAN": 10.6, "PBEsol": 10.8, "RPBE": 10.7, "r²SCAN with spin–orbit coupling": 11.0}, {"member": "(110), with the current at right angles to [001]", "r²SCAN": 13.7, "PBEsol": 13.7, "RPBE": 14.1, "r²SCAN with spin–orbit coupling": 14.3}, {"member": "(111), with the current along [10-1]", "r²SCAN": 12.7, "PBEsol": 12.8, "RPBE": 13.0, "r²SCAN with spin–orbit coupling": 13.3}, {"member": "(111), with the current at right angles to [10-1]", "r²SCAN": 12.7, "PBEsol": 12.8, "RPBE": 13.0, "r²SCAN with spin–orbit coupling": 13.3}], "agreement": {"margin": 0.1, "all methods": {"on_each_member's_sign": {"agree": 6, "disagree": 0}, "on_each_pair's_order": {"agree": 13, "disagree": 0, "too_close_to_tell": 2}}, "PBEsol against r²SCAN": {"on_each_member's_sign": {"agree": 6, "disagree": 0}, "on_each_pair's_order": {"agree": 13, "disagree": 0, "too_close_to_tell": 2}, "mean_difference": 0.133, "mean_absolute_difference_as_percent_of_the_mean_size": 1.1, "mean_absolute_difference_in_changes_between_members_as_percent_of_their_mean_size": 5.0}, "RPBE against r²SCAN": {"on_each_member's_sign": {"agree": 6, "disagree": 0}, "on_each_pair's_order": {"agree": 13, "disagree": 0, "too_close_to_tell": 2}, "mean_difference": 0.217, "mean_absolute_difference_as_percent_of_the_mean_size": 1.9, "mean_absolute_difference_in_changes_between_members_as_percent_of_their_mean_size": 8.2}, "r²SCAN with spin–orbit coupling against r²SCAN": {"on_each_member's_sign": {"agree": 6, "disagree": 0}, "on_each_pair's_order": {"agree": 13, "disagree": 0, "too_close_to_tell": 2}, "mean_difference": 0.5, "mean_absolute_difference_as_percent_of_the_mean_size": 4.3, "mean_absolute_difference_in_changes_between_members_as_percent_of_their_mean_size": 6.5}}}]}